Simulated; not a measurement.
{"formula": "Sc2PdAl3", "space_group": "P6_3/mmc", "property": "magnetic ground state among collinear orders", "method": {"name": "r²SCAN", "program": "dft", "known_error": "On metals with no moment on V to Ni or in an f shell in our tests, it told rightly whether a magnet has a net moment or is an antiferromagnet in 4 of 7, gave moments to 7 of 18 that have no magnetic order, and made weak magnets' moments several times too large. Its competing phases and elements may have used any of our builds. Put on one zero, their energies agreed within 0.13 meV per atom in nine of ten, but about one magnetic run in fifty ended in another state."}, "notes": ["The moments are spins alone, and a site's is that within a sphere whose radius is about 0.4 of its atom's shortest bond.", "The polarisation is averaged over about 0.1 eV."], "caution": "Some of these results are doubtful; see the notes after them.", "structure": {"cell": {"a": 5.349, "c": 8.447}, "sites": [["Sc", "4f", "1/3", "2/3", 0.0642], ["Pd", "2a", 0, 0, 0], ["Al", "6h", 0.8315, 0.663, 0.25]], "relaxed_in": "r²SCAN", "starting_structure": "a calculated one from the Open Quantum Materials Database"}, "values": {"magnetic_order": "ferromagnetic", "kind_of_order_is_decided_in_this_method": false, "net_moment_μB_per_formula_unit": 1.03, "magnetisation_T": 0.11, "site_moments_μB": {"Sc": 0.31, "Pd": 0.05}, "spin_polarisation_at_fermi_level_percent": 49, "list_of_orders": [{"order": "parallel spins", "energy_meV_per_magnetic_atom": 0}, {"order": "spins opposed in 2/3 of the Sc–Sc pairs at 3.27 Å (0.2 μB on Sc)", "energy_meV_per_magnetic_atom": 3.3}, {"order": "no moments", "energy_meV_per_magnetic_atom": 9.3}]}, "ground_state": {"method": "r²SCAN", "program": "dft", "energy_above_hull_meV_per_atom": 0}, "notes_on_the_results": {"notes": ["By their coarse meshes of k-points, the list's energies can be several meV off.", "The magnetic order is undecided, since the lowest states are too close to rank with confidence. One of them has opposed spins and no net moment, and the values are for another. DFT often gives a metal weak moments that the real one lacks, so this one's may not be real.", "This is the lowest state found from nine collinear starts. The list's distances and energies, per Sc, are from rougher runs with fewer k-points, on the structure relaxed from parallel spins. With the full k-points, and relaxed only where that promised a gain, the best other state lies 2.8 meV per Sc higher."]}}